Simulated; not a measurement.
{"formula": "MgMoN2", "space_group": "P6_3/mmc", "property": "point defect", "of": {"defect": "Al on Mg's site"}, "method": {"name": "r²SCAN supercell at one k-point, searched from several starting structures in PBEsol, corrected for its size, and set against HSE06's band edges", "program": "VASP 6.6.1, with our DFT code for the band edges and the permittivity, and pydefect 0.10.1 for the correction", "known_error": "Twenty donors' levels were 0.15 eV from measured ones on average, but the seven deeper than 0.1 eV were 0.4 off and the worst 1.4; formation energies were 0.5 eV off for Schottky and Frenkel pairs, nearly all in halides, and a like calculation of neutral oxygen vacancies was 0.8 eV off."}, "notes": ["Charges from +1 to −1 were calculated, in a supercell of 96 atoms whose images lie 10.1 Å apart. There, at one mean-value k-point, away from Γ, VASP relaxed eight defect structures with PBEsol, and then, with r²SCAN, the best at each charge that the defect held. A relaxation stops, often at its first step in the second functional, once it is predicted to gain under 4 meV more in the first or 8 meV in the second, and that gain is counted. One that runs out of steps may have up to 50 meV left. The size correction (after Kumagai and Oba) uses a static permittivity of 11.0 to 17.3 by axis.", "N₂ is taken as no richer than at 1000 K and 1 bar, and all else is at 0 K.", "A DX centre isn't ruled out, since the search has missed that deep state of charge −1 in other such donors. Only the nearest neighbours are listed, so longer bonds may be left out."], "caution": "Some of these results are doubtful; see the notes after them.", "values": {"host_band_gap_eV": 1.24, "stable_charges": [1, 0], "further_charges_may_be_stable": true, "transition_levels": [{"charges": "+1/0", "above_valence_band_eV": 1.2, "below_conduction_band_eV": 0.04, "kind": "shallow donor"}], "formation_energy_with_fermi_level_at_valence_band_top_eV": {"+1": 0.3, "0": 1.51}, "formation_energy_with_fermi_level_in_mid_gap_eV": 0.93, "growth_for_these_energies": {"favours_the_defect": "most", "chemical_potentials_from_elements_at_0_K_eV": {"Al": -2.17, "Mg": -2.08}, "in_equilibrium_with": ["elemental Mo", "solid Mo₅N₆ (structure by analogy)", "solid AlN from the Materials Project"]}}, "structure": {"cell": {"a": 2.909, "c": 10.527}, "sites": [["Mg", "2a", 0, 0, 0], ["Mo", "2c", "1/3", "2/3", 0.25], ["N", "4f", "1/3", "2/3", 0.6275]], "relaxed_in": "r²SCAN", "starting_structure": "a measured one from the Crystallography Open Database"}, "ground_state": {"method": "r²SCAN", "program": "our DFT code", "energy_above_hull_meV_per_atom": 0, "magnetic_order": "none"}, "notes_on_the_results": {"notes": ["Aligned by the mean electrostatic potential, HSE06's valence-band top lies 0.35 eV below r²SCAN's, and its conduction-band bottom 0.05 eV above r²SCAN's, whose gap is 0.84 eV with the supercell's settings. Unless it is said below, a deep level stays put while those edges move, so its depth changes by that edge's shift.", "The level (+1/0) is shallow: no deeper state of its electron was found by a search that began in PBEsol, and a hydrogen-like model with a calculated band mass of 0.64 free-electron masses binds it by roughly 0.039 eV.", "At a charge of +1, it has 6 N at 2.06 Å, where Mg had 6 N at 2.15 Å.", "With the Fermi level at the valence-band top, the formation energy is 3.07 eV at a charge of −1. By these runs that charge is never stable, and in a larger cell the defect may not keep it.", "The remaining notes are on the crystal's structure and ground state.", "At its size, the gap in r²SCAN is typically 20 to 40% too narrow, by our tests, and can be under half the real one."]}, "run_times": {"this_property": ["Our DFT code, r²SCAN single point (8 atoms, 192 k-points): 4 s on 4 vCPUs (AMD EPYC).", "Our DFT code, HSE06 single point with band energies (8 atoms, 243 k-points, bands at 1 k-point): 13 s on 16 vCPUs (AMD EPYC).", "Our DFT code, HSE06 single point (8 atoms, 243 k-points): 11 s on 16 vCPUs (AMD EPYC).", "Our DFT code, r²SCAN single point with band energies (8 atoms, 300 k-points, bands at 4 k-points): 5 s on 4 vCPUs (AMD EPYC).", "Our DFT code, r²SCAN DFPT Γ-point phonons, permittivity and Born charges with their ground state (8 atoms, 243 k-points, 243-point k-mesh for the density and further k-points of its own for the field's response): 12 s on 16 vCPUs (AMD EPYC).", "pydefect, finite-size charge corrections, 8 runs: 2 to 3 s each on 4 vCPUs, summing to 17 s.", "Its runs, timed or not, include those on the perfect crystal, and any on an element, but not those behind its hull of competing phases."]}}